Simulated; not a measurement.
{"formula": "TlPbI3", "space_group": "Cmcm", "property": "refractive index and optical absorption", "method": {"name": "r²SCAN+rVV10 by independent particles, moved to HSE06's gap, without excitons, local fields, phonons or spin–orbit coupling", "program": "dft", "known_error": "In our tests on 54 crystals with direct gaps over 1.2 eV, it missed the refractive index measured below the gap by 3% on average, while Abbe numbers were about a quarter too high, and absorption near the edge was often only half the measured."}, "notes": ["If p, d or f levels of Tl, Pb and I form a band edge, spin–orbit coupling mixes them, which can brighten a weak or forbidden transition, though not one that parity forbids, and can shrink the spread between polarisations.", "The onsets share the error of HSE06's gap. In our tests on 56 compounds of Tl, Pb or Bi, HSE06 without spin–orbit coupling missed the measured gap by 0.5 eV on average, and was usually too wide.", "If this is a halide perovskite, its gap with the coupling is far too narrow: in our tests by 0.5 eV with germanium, and in static cubic cells by 1.1 to 2.1 with tin and 1.5 with lead.", "Coordinates of k are in the reciprocal axes of the conventional cell.", "The remaining notes are on the crystal's structure and ground state.", "Without spin–orbit coupling, the gap in r²SCAN+rVV10 of a halide of Tl or Pb is typically about 10% too narrow.", "With spin–orbit coupling a gap in r²SCAN+rVV10 is usually too narrow, so it needn't be nearer the real one than the gap without."], "caution": "Some of these results are doubtful; see the notes after them.", "values": {"refractive_index_at_long_wavelengths": 2.49, "electronic_permittivity": 6.22, "refractive_index_at_589_nm": 2.71, "refractive_index_at_589_nm_by_polarisation": {"along a": 2.78, "along b": 2.69, "along c": 2.67}, "birefringence_at_long_wavelengths": 0.083, "birefringence_at_589_nm": 0.107, "abbe_number": 8.4, "onset_of_direct_absorption_at_1_per_μm_eV": 3.11, "onset_above_band_gap_eV": 0.36, "onset_of_direct_absorption_at_10_per_μm_eV": 3.4, "direct_absorption_at_589_nm_per_μm": 0, "efficiency_of_an_ideal_solar_cell_0.5_μm_thick_by_direct_absorption_percent": 4.1}, "structure": {"cell": {"a": 4.617, "b": 14.915, "c": 11.796}, "sites": [["Tl", "4c", 0, 0.2473, 0.25], ["Pb", "4a", 0, 0, 0], ["I", "4c", 0, 0.919, 0.25], ["I", "8f", 0, 0.356, 0.5583]], "relaxed_in": "r²SCAN+rVV10", "starting_structure": "a measured one from the Crystallography Open Database"}, "measured": ["The measured optical gap is 2.17 eV, at an unstated temperature, by optical absorption, on a single crystal, taken here to be of the form with space group Cmcm (Hany et al., Materials Science in Semiconductor Processing, 2020).", "A measured optical gap includes the effect of vibrations, which usually narrow it, by as much as 1 eV in the widest gaps. The exciton's binding lowers it too, and only some calculations include that. It can lie above a calculated one where the gap is indirect or forbidden, or where it is read from a Tauc plot, which depends on the kind of transition that is assumed."], "ground_state": {"method": "r²SCAN+rVV10", "program": "dft", "energy_above_hull_meV_per_atom": 0, "magnetic_order": "none"}, "notes_on_the_results": {"notes": ["Every transition is moved up by 0.35 eV, which makes the least direct gap 2.79 eV, as in HSE06. The band gap in HSE06 is 2.76 eV, and without phonons nothing is absorbed between the two.", "The transition across r²SCAN+rVV10's least direct gap, at the zone-boundary point k = (0, 1, 0), is weak: its Kane energy 2|p|²/m is 0.85 eV, as a mean over polarisations (0.00 along a, 2.6 along b and 0.00 along c). The first transition at that point whose mean Kane energy is 1 eV or more lies 0.48 eV higher.", "Direct absorption that is under 1 per μm, but can still matter in a thick piece, begins at the least direct gap of 2.79 eV.", "Some polarisation reaches 1 per μm at 2.87 eV, and at 3.24 eV all of them do, a spread of 0.37 eV. By axis, it is first reached at 3.24 eV along a, 2.87 eV along b and 3.12 eV along c.", "Up to 10 eV, the mean ε₂, smoothed, has peaks of 14 at 4.4 eV and 3.9 at 8.5 eV.", "Sunlight (AM1.5G) offers 3.4 mA/cm² above the band gap of 2.76 eV, of which a film 500 nm thick on a mirror, with no reflection at its front, absorbs 1.8. With only the radiative loss of a perfect absorber with that gap, a film's efficiency would be 4.1%.", "Spin–orbit coupling, which is left out, narrows the least direct gap by 0.82 eV, and may move the onsets by as much. The absorption at 589 nm could then be much stronger. The Abbe number would be lower, with the edge so near to blue light. A solar cell's efficiency could be far from this one.", "The remaining notes are on the crystal's structure and ground state.", "An estimate puts this formula's other structure higher. It rests on a stored DFT result in the DFT code's r²SCAN, shifted by a fit to the scale of the DFT code's r²SCAN+rVV10. Only the shift depends on a structure that a learned potential relaxed."]}, "run_times": {"this_property": ["HSE06 single point with band energies (10 atoms, 24 k-points, bands at 5 k-points): 25 s on 16 vCPUs (AMD EPYC).", "r²SCAN+rVV10 single point with independent-particle optics, 2 runs (10 atoms, 48 k-points): 49 s (1 k-point for the optics, 23 empty bands) and 8.9 min (68 empty bands) on 4 vCPUs (AMD EPYC).", "Together these used 46 vCPU-minutes."]}}